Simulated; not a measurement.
{"property": "how strain changes a hop's barrier", "host": "hexagonal La2O3", "formula": "La2O3", "defect": "an interstitial Br", "symbol": "Br_i", "method": "Plane-wave PAW DFT, in a supercell of 120 sites with one k-point away from Γ, Gaussian smearing of 0.01 eV and no symmetry, at 0 K and without vibrations, dispersion or spin–orbit coupling. The starts are the lowest form and the highest saddle of the lowest path for long-range travel that a search with elastic bands had found in r²SCAN, without strain and with an older build. r²SCAN relaxed the atoms to 0.005 eV/Å without strain, and to 0.01 at each strain of the series. The saddle, to twice those forces, came from a minimum-mode search that tested its curvature and order once but not its ends, and was mostly followed by relaxations across that mode and our own Newton steps along it. HSE06 and PBEsol each moved the atoms again, without strain. Each method has its own lattice and elastic constants, and its cutoff's middle is 570 eV in r²SCAN, 510 eV in HSE06 and 510 eV in PBEsol. Each relaxed cell was searched for lower electronic states. A strained one starts from the unstrained structure and magnetic order, so another form may come lower under strain. Dipoles come from the stress less the perfect supercell's, averaged over the defect's own symmetry. Charged formation energies have Kumagai and Oba's correction, with r²SCAN's static permittivity and its slope in the strain. Their dipoles take the band edge's own slope, in place of the program's estimated offset. A barrier is a plain difference of energies.", "known_error": "This kind missed its check against measurements. The main methods missed five measured migration volumes, all small, by 93% of their mean size on average. Only one was in a host with a gap, germanium, where r²SCAN has the right sign but over twice the size. No saddle's anisotropy was checked. A migration volume can depend on the supercell's size, mostly in oxides and Ge. In r²SCAN a larger supercell changed 13 of 77 migration volumes by over 10% and 0.5 Å³, with a median of 19% among those. Ten of them were among the 32 in oxides, and two among the five in Ge.", "definitions": "Strain and stress are positive in tension. The conventional cell's a lies along x and its b in the plane of x and y, and tensors are listed as xx, yy, zz, yz, xz and xy. The elastic dipole is minus the formation energy's slope in the strain, with the atoms' chemical potentials fixed. The relaxation volume is that energy's slope in the pressure, where 1 Å³ is 6.24 meV/GPa. It's the crystal's change of volume at a fixed number of sites. An atom's listed neighbours are only its nearest, and may leave out bonds that are over about a tenth longer. A charged defect's values depend on where its electrons go, and have the Fermi level tied to the valence band's top unless they name the conduction band. Where a strain splits either edge, dipoles and slopes take its mean. In this host two valleys of the valence band's top are nearly level, so its slope is a blend of theirs. The barrier is the saddle's energy over the lowest form's, which needn't lie beside it, and leaves out the defect's formation. The migration dipole is the saddle's less the mean over the lowest form's orientations, and a positive migration volume means that pressure raises the barrier. Under biaxial strain the crystal is a film on the named plane with a free face, and under uniaxial stress a bar along the named direction with free sides, both by linear elasticity. Slopes are for the printed orientation under each equivalent plane or direction. The series takes at each sign the one that lowers the energy most, as if the defect could turn, and does so for the form and the saddle separately, so it gives the easiest copy of this hop, which needn't be enough for long-range travel. The barrier's slopes hold only while a strain splits the lowest form's orientations by less than kT.", "notes": ["The search for this path had a lower r²SCAN barrier in a larger supercell, so the barrier here, and any rate from it, probably depends on the cell's size.", "This charge needn't be the stable one at a given Fermi level.", "The series changes the barrier by more than the margin at which the search met another form. No such rival was strained, so at the larger strains this needn't be the barrier to travel.", "Without strain, one such path runs only within one plane, or any equivalent one, and the search found none as low that spreads further."], "host_crystal": {"space_group": "P-3m1", "a_b_c_Å": {"r²SCAN": [3.935, 3.935, 6.127], "HSE06": [3.919, 3.919, 6.139], "PBEsol": [3.906, 3.906, 6.041]}, "volume_per_atom_Å3": {"r²SCAN": 16.43, "HSE06": 16.33, "PBEsol": 15.97}, "bulk_modulus_GPa": {"r²SCAN": 116, "HSE06": 117, "PBEsol": 117}, "elastic_constants_in_r²SCAN_GPa": {"C11": 212, "C12": 127, "C13": 85, "C14": 31, "C24": -31, "C33": 134, "C44": 64, "C56": 31, "C66": 43}, "band_gap_eV": {"r²SCAN": 4.23, "HSE06": 5.28, "PBEsol": 3.77}, "gap_under_pressure_meV_per_GPa": {"r²SCAN": 1.8, "HSE06": 5.2, "PBEsol": 2.1}}, "lowest_form": {"charge": -1, "net_spin_μB": 0, "structure_in_r²SCAN": {"point_group_within_0.1_Å": "m", "in_words": "One Br lies between the sites, with 3 La at 2.81 to 2.91 Å, 5 O at 2.82 to 2.94 Å, 2 La at 3.08 Å, 1 O at 3.09 Å and 1 La at 3.29 Å. One O lies between the sites, with 4 La at 2.29 to 2.43 Å. A site of O, which in the perfect crystal has 4 neighbours at a mean 2.39 Å, is empty, with 3 La at 2.47 to 2.59 Å and 1 La at 3.05 Å from its middle. The host's other largest moves are O by 1.16 Å, O by 1.16 Å, La by 0.64 Å and O by 0.47 Å.", "nearest_atoms_Å": ["O 0.00 -0.62 -1.19", "Br 0.00 1.11 1.05", "La 0.00 -2.84 -0.61", "La 0.00 -0.48 -3.57", "La 2.07 0.63 -0.94", "La -2.07 0.63 -0.94", "La 0.00 -0.71 3.18", "O 2.09 2.87 0.06", "O -2.09 2.87 0.06", "O 2.05 0.57 3.08", "O -2.05 0.57 3.08", "La 1.94 2.92 2.61", "La -1.94 2.92 2.61", "O 0.00 4.08 1.89", "La 0.00 4.00 -0.51", "O -1.90 -2.08 4.16"]}, "Bader_charges_and_volumes_in_r²SCAN": "Br -0.66 e and 23.9 Å³; O -1.35 e and 12.8 Å³; the perfect host's La +2.09 e and 18.8 Å³; the perfect host's O -1.39 e and 14.8 Å³", "elastic_dipole_eV": {"r²SCAN": [27.4, 29.4, 33.9, 0.4, 0.0, 0.0], "HSE06": [27.3, 30.0, 35.7, 0.6, 0.0, 0.0], "PBEsol": [25.4, 26.8, 33.0, 0.3, 0.0, 0.0]}, "relaxation_volume_Å3": {"r²SCAN": 44.1, "HSE06": 45.2, "PBEsol": 41.9}, "relaxation_volume_with_the_Fermi_level_at_the_conduction_band_Å3": {"r²SCAN": 43.8, "HSE06": 44.3, "PBEsol": 41.6}}, "saddle": {"charge": -1, "net_spin_μB": 0, "structure_in_r²SCAN": {"point_group_within_0.1_Å": "-1", "in_words": "One Br lies between the sites, with 2 La at 2.69 Å, 2 O at 2.74 Å, 4 O at 3.09 Å and 4 La at 3.36 to 3.38 Å. One O lies between the sites, with 3 La at 2.26 to 2.34 Å, 1 La at 2.67 Å and 1 O at 2.69 Å. A second has the same distances. A site of O, which in the perfect crystal has 4 neighbours at a mean 2.39 Å, is empty, with 2 La at 2.33 to 2.35 Å, 1 La at 2.87 Å and 1 La at 3.22 Å from its middle. A site of O, which in the perfect crystal has 4 neighbours at a mean 2.39 Å, is empty, with 2 La at 2.33 to 2.36 Å, 1 La at 2.87 Å and 1 La at 3.22 Å from its middle. The host's other largest moves are La by 0.79 Å, La by 0.79 Å, O by 0.51 Å and O by 0.51 Å.", "nearest_atoms_Å": ["O -1.13 0.68 2.40", "O 1.13 -0.69 -2.40", "Br 0.00 0.00 0.00", "La -1.00 0.59 4.66", "La 1.00 -0.59 -4.66", "La 2.94 0.52 -1.54", "La 1.00 -2.84 -1.53", "La -2.94 -0.52 1.54", "La -1.00 2.84 1.53", "La 1.19 -0.65 2.32", "La -1.19 0.65 -2.32", "O 3.40 -1.92 -3.16", "O -3.40 1.92 3.16", "O 2.91 0.42 0.96", "O 1.09 -2.73 0.96", "O -2.91 -0.42 -0.96", "O -1.09 2.73 -0.96"]}, "Bader_charges_and_volumes_in_r²SCAN": "Br -0.65 e and 25.9 Å³; O -1.34 e and 12.1 Å³; O -1.34 e and 12.1 Å³", "elastic_dipole_eV": {"r²SCAN": [29.3, 21.1, 39.6, -2.6, 4.4, -5.4], "HSE06": [29.8, 21.4, 40.7, -2.4, 4.1, -5.7], "PBEsol": [27.2, 19.4, 40.1, -2.8, 4.8, -5.0]}, "relaxation_volume_Å3": {"r²SCAN": 47.5, "HSE06": 47.7, "PBEsol": 46.8}, "relaxation_volume_with_the_Fermi_level_at_the_conduction_band_Å3": {"r²SCAN": 47.2, "HSE06": 46.9, "PBEsol": 46.5}}, "hop": {"largest_moves_between_its_ends": "Br by (-1.3, -2.3, 0.0) Å, O by (0.1, -0.2, 1.3) Å and O by (-0.2, 0.0, -1.3) Å", "barrier_eV": {"r²SCAN": 1.04, "HSE06": 1.06, "PBEsol": 1.06}, "migration_dipole_eV": {"r²SCAN": [0.8, -7.4, 5.7, -2.6, 4.4, -5.4], "HSE06": [1.1, -7.4, 5.0, -2.4, 4.1, -5.7], "PBEsol": [1.0, -6.7, 7.1, -2.8, 4.8, -5.0]}, "migration_volume_Å3": {"r²SCAN": 3.4, "HSE06": 2.5, "PBEsol": 4.9}, "slopes_of_the_barrier": {"meV_per_%_of_biaxial_strain": {"(0 0 1)": {"r²SCAN": 138, "HSE06": 123, "PBEsol": 148}}, "meV_per_%_of_strain_under_uniaxial_stress": {"[1 0 0]": {"r²SCAN": -61, "HSE06": -71, "PBEsol": -54}, "[1 1 0]": {"r²SCAN": 177, "HSE06": 182, "PBEsol": 172}, "[0 1 0]": {"r²SCAN": -36, "HSE06": -48, "PBEsol": -30}}}, "classical_rates_with_an_assumed_prefactor_of_1e13_per_s": {"at_400_°C": {"log10_of_hops_per_s": {"r²SCAN": 5.3, "HSE06": 5.0, "PBEsol": 5.0}, "factor_at_1_GPa_of_pressure": {"r²SCAN": 0.7, "HSE06": 0.76, "PBEsol": 0.59}, "range_of_the_methods_in_decades": 0.2}}}, "agreement_of_the_methods": "Each of the defect's volumes and slopes has 3 methods. Of the 9 that aren't close to zero, they agree on every sign, and their range is a median 7% of the largest size.", "series_in_r²SCAN": {"hydrostatic_pressure": {"volume_change_%": [-1.5, 0.0, 1.5], "pressure_GPa": [1.79, 0.0, -1.68], "lowest_form": {"mean_distance_from_Br_to_its_5_nearest_La_Å": [2.938, 2.959, 2.981]}, "saddle": {"mean_distance_from_Br_to_its_2_nearest_La_Å": [2.668, 2.685, 2.702]}, "barrier_eV": [1.078, 1.035, 1.005]}, "biaxial_strain_on_(0 0 1)": {"strain_%": [-2.0, -1.0, 0.0, 1.0, 2.0], "stress_GPa": [-5.02, -2.41, 0.0, 2.2, 4.2], "volume_change_per_unit_strain": 0.73, "lowest_form": {"mean_distance_from_Br_to_its_5_nearest_La_Å": [2.967, 2.961, 2.959, 2.961, 2.966]}, "saddle": {"mean_distance_from_Br_to_its_2_nearest_La_Å": [2.695, 2.688, 2.685, 2.686, 2.691]}, "barrier_eV": [0.75, 0.893, 1.035, 1.167, 1.279]}, "uniaxial_stress_along_[1 0 0]_unless_another_is_named": {"strain_%": [-1.0, 0.0, 1.0], "stress_GPa": [-0.89, 0.0, 0.87], "volume_change_per_unit_strain": 0.14, "lowest_form": {"direction": ["[1 0 0]", null, "[1 1 0]"], "mean_distance_from_Br_to_its_5_nearest_La_Å": [2.954, 2.959, 2.957]}, "saddle": {"direction": ["[1 1 0]", null, "[1 0 0]"], "mean_distance_from_Br_to_its_2_nearest_La_Å": [2.693, 2.685, 2.69]}, "barrier_eV": [0.88, 1.035, 0.976]}}, "run_times": ["r²SCAN relaxation and search for lower states of the perfect supercell, in the DFT code (120 atoms): 177 s on 8 vCPUs (AMD EPYC).", "r²SCAN relaxation and search for lower states, in the DFT code (121 atoms): 444 s on 8 vCPUs (Intel Xeon).", "r²SCAN relaxations and searches for lower states under strain of the perfect supercell, in the DFT code, 4 runs (120 atoms): 315 to 698 s each on 8 vCPUs (AMD EPYC).", "r²SCAN relaxations and searches for lower states under strain, in the DFT code (121 atoms): 4,808 s on 8 vCPUs (Intel Xeon).", "r²SCAN saddle search and search for lower states, in the DFT code (121 atoms): 2,961 s on 8 vCPUs (Intel Xeon).", "r²SCAN saddle searches and searches for lower states under strain, in the DFT code (121 atoms): 5,621 s on 8 vCPUs (Intel Xeon).", "HSE06 relaxation and search for lower states of the perfect supercell, in the DFT code (120 atoms): 48 s on one H200.", "HSE06 relaxation and search for lower states, in the DFT code (121 atoms): 32 s on one H100.", "HSE06 saddle search and search for lower states, in the DFT code (121 atoms): 32 s on one H100.", "PBEsol relaxation and search for lower states of the perfect supercell, in the DFT code (120 atoms): 154 s on 8 vCPUs (AMD EPYC).", "PBEsol relaxation and search for lower states, in the DFT code (121 atoms): 514 s on 8 vCPUs (Intel Xeon).", "PBEsol saddle search and search for lower states, in the DFT code (121 atoms): 483 s on 8 vCPUs (Intel Xeon)."]}